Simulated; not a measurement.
{"formula": "Sc5Ag2", "space_group": "Ibam", "property": "magnetic ground state among collinear orders", "method": {"name": "r²SCAN", "program": "dft", "known_error": "On metals with no moment on V to Ni or in an f shell in our tests, it told rightly whether a magnet has a net moment or is an antiferromagnet in 4 of 7, gave moments to 7 of 18 that have no magnetic order, and made weak magnets' moments several times too large. Its competing phases and elements may have used any of our builds. Put on one zero, their energies agreed within 0.13 meV per atom in nine of ten, but about one magnetic run in fifty ended in another state."}, "notes": ["The moments are spins alone, and a site's is that within a sphere whose radius is about 0.4 of its atom's shortest bond.", "A label such as Sc1 counts that element's sites, in the structure's order.", "The polarisation is averaged over about 0.1 eV."], "caution": "Some of these results are doubtful; see the notes after them.", "structure": {"cell": {"a": 6.823, "b": 14.349, "c": 6.368}, "sites": [["Sc", "4a", 0, 0, 0.25], ["Sc", "8g", 0, 0.2268, 0.25], ["Sc", "8j", 0.1484, 0.4105, 0], ["Ag", "8j", 0.2424, 0.6206, 0]], "relaxed_in": "r²SCAN", "starting_structure": "a calculated one from the Alexandria database"}, "values": {"magnetic_order": "ferromagnetic", "kind_of_order_is_decided_in_this_method": false, "net_moment_μB_per_formula_unit": 0.89, "magnetisation_T": 0.067, "site_moments_μB": {"Sc1": 0.09, "Sc2": 0.09, "Sc3": 0.11}, "spin_polarisation_at_fermi_level_percent": 38, "list_of_orders": [{"order": "parallel spins", "energy_meV_per_magnetic_atom": 0}, {"order": "no moments", "energy_meV_per_magnetic_atom": 2.8}]}, "ground_state": {"method": "r²SCAN", "program": "dft", "energy_above_hull_meV_per_atom": 70}, "notes_on_the_results": {"notes": ["By their coarse meshes of k-points, the list's energies can be several meV off.", "The magnetic order is undecided, since the lowest states are too close to rank with confidence. One of them has no moments, and the values are for another. DFT often gives a metal weak moments that the real one lacks, so this one's may not be real.", "No state is clearly lower than this one, of those found from eight collinear starts. The list's distances and energies, per Sc, are from rougher runs with fewer k-points, on the structure relaxed from parallel spins. With the two compared states relaxed and with the full k-points, the best other state lies 2.4 meV per Sc higher. One rougher run, whose opposed spins are slight within the atomic spheres, ended 1.4 meV per Sc above parallel spins, and isn't counted among the other states."]}}